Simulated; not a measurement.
{"formula": "Li3PmHo2Te6", "space_group": "C2/m", "property": "Bader charges", "method": {"name": "r²SCAN+rVV10, with Bader's analysis of the density", "program": "our DFT code", "known_error": "In our tests on ten compounds of lanthanides with 4f in the core, our DFT code's charge on the lanthanide was 0.03 to 0.08 e higher than VASP's, and no other element's differed by more."}, "notes": ["A Bader charge is not an oxidation state: in a salt it's usually smaller, and in an alloy it also counts how the atoms share the space.", "Our own script averages the atoms' charges, and gives any maximum of the density on a bond between two like atoms of a non-metal or metalloid to those atoms.", "The values leave out spin–orbit coupling.", "The remaining notes are on the crystal's structure and ground state.", "Pm and Ho are calculated as trivalent, with their 4f electrons held in the core, so those moments and levels are left out. Their PAW files are pslibrary's, regenerated with an added f projector that was set by agreement with VASP.", "Without spin–orbit coupling, a narrow gap in r²SCAN+rVV10 of a compound of Sb, Te, Hg or Tl can be too wide as well as too narrow.", "With spin–orbit coupling a gap in r²SCAN+rVV10 is usually too narrow, so it needn't be nearer the real one than the gap without.", "The ground state's values with spin–orbit coupling are our DFT code's without it, plus the changes that VASP finds in r²SCAN, since our DFT code can't add it with our PAW files that hold 4f electrons in the core."], "caution": "The crystal's structure or ground state is in some doubt; see the notes after the results.", "structure": {"cell": {"a": 7.511, "b": 13.011, "c": 7.451, "beta": 109.59}, "sites": [["Li", "2a", 0, 0, 0], ["Li", "4g", 0, 0.3346, 0], ["Pm", "2d", 0, 0.5, 0.5], ["Ho", "4h", 0, 0.1668, 0.5], ["Te", "4i", 0.2445, 0, 0.7565], ["Te", "8j", 0.2445, 0.1704, 0.2443]], "relaxed_in": "r²SCAN+rVV10", "starting_structure": "a calculated one from the Alexandria database"}, "values": {"mean_charges_e": {"Li": 0.91, "Pm": 1.75, "Ho": 1.78, "Te": -1.34}, "mean_basin_volumes_Å3": {"Li": 4.3, "Pm": 20.2, "Ho": 17.2, "Te": 45.9}}, "ground_state": {"method": "r²SCAN+rVV10", "program": "our DFT code", "energy_above_hull_meV_per_atom": 0, "magnetic_order_without_4f_moments": "none"}, "notes_on_the_results": {"notes": ["The remaining notes are on the crystal's structure and ground state.", "The ground state's band edges weren't searched for again with spin–orbit coupling, so its gap with that may be too wide."]}, "run_times": {"this_property": ["Our DFT code, r²SCAN+rVV10 single point with Bader charges (12 atoms, 5×5×5 k-mesh): 17 s on 16 vCPUs (Intel Xeon)."]}}